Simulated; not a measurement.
{"formula": "ZnS", "space_group": "F-43m", "property": "relaxed structure and ground state", "method": {"name": "BLYP", "program": "dft", "in_general": "The crystal is relaxed with density functional theory in a plane-wave PAW code, using BLYP, a GGA functional, with spin. DFT starts from a learned potential's guess (PET-MAD or PET-OMat) where that lies near the starting structure, and from the starting structure too where the guess goes far. A few collinear magnetic orders are tried wherever a moment survives, and the relaxation keeps the starting symmetry unless such an order lowers it. All this is at 0 K, for perfectly ordered crystals, without zero-point energy, spin–orbit coupling, a Hubbard U or long-range dispersion forces."}, "values": {"volume_Å3_per_atom": 21.27, "density_g_per_cm3": 3.8, "formation_energy_eV_per_atom": -0.88, "band_gap_eV": 1.75, "least_direct_gap_eV": 1.75, "magnetic_order": "none"}, "structure": {"cell": {"a": 5.542}, "sites": [["Zn", "4a", 0, 0, 0], ["S", "4c", 0.25, 0.25, 0.25]], "relaxed_in": "BLYP", "starting_structure": "a measured one from the Crystallography Open Database", "before_relaxation": {"space_group": "F-43m", "cell": {"a": 5.409}, "sites": [["Zn", "4a", 0, 0, 0], ["S", "4c", 0.25, 0.25, 0.25]]}}, "measured": ["Measured at an unlisted temperature: a = 5.409 Å (Skinner, American Mineralogist 46, 1399, 1961; COD 9000107). The relaxed volume is 7.6% larger."], "notes_on_the_results": {"notes": ["Relaxed ZnS: space group F-43m, 2 atoms in the primitive cell, 21.27 Å³ per atom, 3.80 g/cm³", "Neighbours: Zn has 4 S at 2.40 Å [ZnS₄ tetrahedron]. S has 4 Zn at 2.40 Å. The shortest Zn–Zn distance is 3.92 Å.", "Formation energy: −0.880 eV per atom, from hcp Zn (space group P6_3/mmc) and orthorhombic S₈ (space group Fddd).", "Magnetism: no moments survive from a start with parallel spins.", "Band gap (BLYP): 1.75 eV, direct, at Γ."]}, "run_times": {"this_calculation": ["BLYP single point, 2 runs (2 atoms): 1 s (1,024 k-points) and 2 s (6×6×6 k-mesh, spin-polarised) on 4 vCPUs (Intel Xeon).", "BLYP relaxation (2 atoms, 6×6×6 k-mesh, 5 steps): 3 s on 4 vCPUs (Intel Xeon).", "BLYP single point with band energies, 2 runs (2 atoms, 6×6×6 k-mesh): 2 s (bands at 2 k-points) and 3 s (bands at 68 k-points) on 4 vCPUs (Intel Xeon).", "Together these used 44 vCPU-seconds."]}}